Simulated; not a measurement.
{"formula": "NiInCr4Se8", "space_group": "F-43m", "property": "effective masses", "method": {"name": "r²SCAN without spin–orbit coupling or phonons, as the bare bands' conductivity masses, averaged over each edge's carriers at 300 K", "program": "The DFT code and BoltzTraP2 26.3.1", "known_error": "We have no test on magnets, whose masses depend strongly on the functional."}, "notes": ["The distance to the next band is the least at one k-point, among the states within 0.1 eV of the edge.", "The masses are averaged over magnetic domains.", "Spin–orbit coupling on its heavy atoms can change the masses markedly.", "Spin–orbit coupling splits a degenerate valence top, and in our tests on nine cubic crystals made the holes' density-of-states mass 1.8 times lighter.", "The moments are held in their order, which a real crystal may have lost at 300 K. Another order, even of nearly the same energy, can halve or double a heavy mass.", "The remaining notes are on the crystal's structure and ground state.", "r²SCAN's large moments can open a gap in a chalcogenide or pnictide of Fe, Co or Ni that is really a metal, as FeSe is, though a real gap may also be over twice as wide.", "r²SCAN can choose the wrong magnetic order, or give one to a crystal that really has none."], "caution": "Some of these results are doubtful; see the notes after them.", "values": {"electron_mass_mₑ": 0.76, "electron_density_of_states_mass_mₑ": 0.87, "effective_density_of_conduction_states_at_300_K_per_cm3": 2e+19, "distance_to_the_next_conduction_band_of_its_spin_eV": 0.22, "hole_mass_mₑ": 1.8, "hole_density_of_states_mass_mₑ": 2.9, "effective_density_of_valence_states_at_300_K_per_cm3": 1.2e+20, "distance_to_the_next_valence_band_of_its_spin_eV": 0.0}, "structure": {"cell": {"a": 10.596}, "sites": [["Ni", "4a", 0, 0, 0], ["In", "4c", 0.25, 0.25, 0.25], ["Cr", "16e", 0.6304, 0.6304, 0.6304], ["Se", "16e", 0.3895, 0.3895, 0.3895], ["Se", "16e", 0.8693, 0.8693, 0.8693]], "relaxed_in": "r²SCAN", "starting_structure": "a calculated one, made by putting other elements into a structure from the Materials Project or the Crystallography Open Database and relaxing it with the learned potential PET-OMat"}, "ground_state": {"method": "r²SCAN", "program": "dft", "energy_above_hull_meV_per_atom": 0, "magnetic_order": "antiferromagnetic"}, "notes_on_the_results": {"notes": ["Two bands of one spin meet at the valence top, to within 5 meV.", "HSE06 puts a band edge in another valley, so the masses may differ from these.", "The gap of these bands, 0.42 eV, is well under HSE06's, 1.02, but HSE06 can overstate the gaps of such compounds, so either may be the nearer.", "The real crystal may be a metal, without these band edges.", "The magnetic cell is twice as large as the crystal's primitive cell. That folds the bands, so the next band can be the same one, brought from another wavevector.", "The remaining notes are on the crystal's structure and ground state.", "In its magnetic order, a distortion strains the crystal by up to 1.8% and shifts atoms by up to 0.07 Å, which is averaged out in the structure that is given."]}, "run_times": {"this_property": ["r²SCAN single point with band energies, 6 runs (28 atoms, 64 k-points, spin-polarised): from 48 s (bands at 18 k-points) to 7.5 min (bands at 320 k-points) on 16 vCPUs (AMD EPYC), summing to 22 min.", "BoltzTraP2, band interpolation and Boltzmann transport (28 atoms, 18 bands, 278 irreducible k-points): 7 s on 4 vCPUs (Intel Xeon).", "Together these used 5.9 vCPU-hours."]}}